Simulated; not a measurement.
{"formula": "In5Bi3", "space_group": "I4/mcm", "property": "optical response and colour of a metal", "method": {"name": "r²SCAN+rVV10", "program": "dft", "known_error": "In our tests on 21 metals, its reflectance near 633 nm missed the measured one by 4 percentage points in the median, but by 19 to 28 in copper, TiN and AuAl₂, and in an earlier test by 38 in VN."}, "notes": ["The spectrum is that of independent particles, without local fields or spin–orbit coupling. The free electrons' damping isn't calculated, but taken as 0.1 eV. The transitions between bands are smeared by 0.1 eV, and their lifetimes, which would smooth peaks and dips, are left out.", "A reflectance is a flat surface's at normal incidence, and the colour is that of its mirror reflection in daylight. They and ε are means over polarisations. The film is free-standing and has that mean ε, and the sunlight is AM1.5G. The sphere is far smaller than the wavelength, and a value for a range is a mean over photon energy.", "The lowest plasmon is taken as the first energy at which ε₁ rises through zero with an ε₂ under 2, or under 5 if that zero is sharp. The strongest peak of energy loss can lie far higher. Over 8 eV ε₁ often grazes zero, so the plasmon can be many eV wide, and another zero could have counted. Its energy hasn't been tested against measurement."], "structure": {"cell": {"a": 8.425, "c": 12.701}, "sites": [["In", "4c", 0, 0, 0], ["In", "16l", 0.1449, 0.6449, 0.1662], ["Bi", "4a", 0, 0, 0.25], ["Bi", "8h", 0.3455, 0.8455, 0]], "relaxed_in": "r²SCAN+rVV10", "starting_structure": "a calculated one from the Materials Project"}, "values": {"unscreened_plasma_energy_of_free_electrons_eV": 4.21, "least_unscreened_plasma_energy_over_polarisations_eV": 3.79, "polarisation_of_plasmon_and_onset": "across c", "lowest_plasmon_eV": 11.97, "interband_onset_eV": null, "reflectance_percent": {"450 nm": 81, "550 nm": 82, "633 nm": 83, "650 nm": 82}, "permittivity_at_633_nm": {"ε1": -35, "ε2": 28}, "interband_ε2": {"0.5 eV": 188, "0.75 eV": 146, "1 eV": 101, "1.25 eV": 71, "1.5 eV": 54, "2 eV": 26, "3 eV": 9.3, "5 eV": 2.8}, "plasmonic_quality_−ε1/ε2_at_633_nm": 1.2, "colour_CIELAB": {"L*": 93, "a*": 0, "b*": 1, "C*": 1}, "sunlight_absorbed_by_an_opaque_piece_percent": 18, "daylight_through_a_10_nm_film_percent": 13, "width_of_hyperbolic_range_eV": 0.0, "absorption_of_a_small_sphere_in_water_um2_per_um3": {"400 to 700 nm": 6.8, "700 to 1350 nm": 1.6}, "mean_interband_ε2_from_800_to_2500_nm": 107}, "ground_state": {"method": "r²SCAN+rVV10", "program": "dft", "energy_above_hull_meV_per_atom": 54, "magnetic_order": "none"}, "notes_on_the_results": {"notes": ["The DFT code found the electrons' ground state again for the spectrum, with its own PAW datasets, at the structure that an earlier build had relaxed. The spectrum's ε₁ includes, at each photon energy, the part from the empty bands above those that are summed, and from the atoms' cores where their datasets allow that.", "The free electrons' plasma energy is 4.21 eV (4.4 across c and 3.8 along c). The plasmon is given for light polarised across c, where the crystal conducts best. With the transitions between bands, the lowest plasmon lies at 11.97 eV, where that polarisation's ε₁ rises through zero and ε₂, with the free electrons' part, is 0.43.", "For light polarised across c, the ε₂ of the transitions between bands is already over 1 at 0.3 eV, the lowest energy that is looked at, so no onset is given. A clear window, in which it stays under 1 just above the plasmon, is looked for only where the plasmon lies under 5 eV.", "At 633 nm, depending on the polarisation, it reflects 83% across c and 81% along c, a contrast of 3 points by the unrounded values.", "The absorption of a small sphere of it in water has no strong, clear peak between 0.5 and 5 eV, but rises to 95 μm² per μm³ by 5 eV. The sphere's plasmon needs ε₁ near −3.5 and a small ε₂.", "From 0.46 eV to 0.77 eV, ε₁ is negative for one polarisation and positive for another. But to count as hyperbolic it has to be larger in size than ε₂ in both, and no such range is 0.05 eV wide. Within that stretch it comes nearest at 0.60 eV, where ε is −63 + 200i across c and 21 + 133i along c."]}, "run_times": {"this_property": ["r²SCAN+rVV10 single point with independent-particle optics (16 atoms, 5×5×5 k-mesh, 124 empty bands, k·p interpolation between the k-points): 61 s on 16 vCPUs (Intel Xeon)."]}}